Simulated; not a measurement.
{"material": "amorphous Zr₄₇Ti₃₁Hf₁₁Y₁₁ oxide", "nominal_atomic_percent": {"Hf": 3.74, "O": 66.04, "Ti": 10.53, "Y": 3.74, "Zr": 15.96}, "how_its_cells_were_made": "The learned potential PET-MAD-S 1.6 cooled 6 melts of about 100 atoms (starting temperature 3500 to 4200 K) at 77 to 240 K/ps, with its pressure corrected to DFT's, to 45% of their starting temperature, and then to 300 K in a few ps. VASP, in r²SCAN+rVV10 without spin, then relaxed each glass's atoms and volume at 0 K. Springs kept the hot anions from pairing. So fast a quench leaves more disorder than a real glass has, and the composition may really crystallise or unmix.", "cell": "Number 3 of 6. One cell's values scatter about the glass's.", "atoms_in_the_cell": {"Hf": 4, "O": 68, "Ti": 11, "Y": 4, "Zr": 16}, "structure": {"method": "A learned potential's quench, last relaxed in r²SCAN+rVV10 by our DFT code.", "cubic_cell_side_angstrom": 10.891, "positions_angstrom": {"Hf": [[1.41, 2.21, 3.04], [6.46, 6.84, 7.67], [4.28, 6.77, 4.61], [9.97, 3.9, 1.09]], "O": [[8.84, 2.79, 2.46], [7.8, 6.5, 6.04], [2.9, 8.38, 4.41], [7.32, 8.77, 7.51], [0.86, 6.72, 6.17], [6.13, 2.49, 8.84], [2.72, 5.71, 0.85], [10.31, 9.45, 1.44], [0.54, 6.72, 1.11], [1.84, 9.08, 7.09], [5.96, 10.6, 9.4], [5.92, 8.87, 3.55], [2.62, 0.3, 2.5], [5.83, 3.31, 2.1], [2.01, 3.77, 6.4], [0.45, 10.43, 9.85], [5.86, 1.76, 4.35], [8.74, 2.2, 5.46], [7.67, 4.3, 0.45], [9.77, 5.26, 10.41], [8.13, 7.86, 3.22], [0.46, 10.15, 4.06], [7.93, 4.32, 4.48], [0.23, 1.05, 1.89], [8.85, 7.71, 0.4], [3.17, 2.18, 4.25], [3.18, 2.81, 8.86], [8.89, 3.99, 7.85], [3.29, 10.64, 9.44], [8.25, 6.5, 8.58], [5.76, 4.98, 7.49], [0.94, 4.02, 10.75], [2.08, 8.81, 1.86], [9.64, 8.65, 5.6], [9.63, 2.35, 10.46], [9.08, 5.5, 2.19], [7.03, 1.25, 0.49], [5.92, 6.94, 9.65], [8.88, 10.28, 9.95], [0.32, 1.91, 4.76], [5.31, 0.18, 2.19], [5.53, 7.65, 5.95], [3.37, 5.84, 6.13], [7.42, 9.73, 1.1], [8.25, 0.84, 7.73], [2.81, 3.02, 1.8], [4.43, 10.61, 4.54], [8.15, 0.15, 3.34], [4.88, 4.64, 10.81], [2.89, 0.94, 6.84], [0.26, 3.78, 2.75], [7.26, 10.33, 5.56], [0.52, 7.35, 3.56], [2.84, 7.72, 10.05], [5.41, 0.43, 7.0], [0.34, 5.26, 8.35], [10.57, 4.63, 5.27], [0.2, 7.9, 9.43], [4.45, 1.9, 0.14], [6.48, 6.56, 1.3], [2.44, 5.6, 3.78], [5.72, 5.71, 3.81], [3.96, 7.24, 2.4], [10.82, 0.3, 7.06], [2.94, 5.29, 9.2], [5.07, 8.89, 0.94], [4.75, 2.82, 6.55], [0.32, 2.44, 8.36]], "Ti": [[6.43, 0.07, 3.98], [4.22, 1.27, 5.54], [10.24, 3.91, 9.03], [1.5, 5.23, 5.34], [5.99, 10.6, 0.35], [6.9, 10.49, 7.71], [6.74, 8.27, 1.97], [9.46, 3.37, 4.27], [2.06, 6.84, 2.36], [10.05, 9.04, 10.48], [0.96, 10.24, 2.33]], "Y": [[9.73, 6.09, 6.88], [9.47, 0.13, 5.28], [7.05, 3.08, 6.8], [8.92, 0.7, 1.38]], "Zr": [[9.89, 7.33, 2.3], [0.99, 8.58, 5.38], [4.36, 1.19, 8.64], [1.18, 1.9, 6.62], [9.98, 0.82, 8.89], [4.44, 2.0, 2.51], [3.78, 4.4, 7.51], [3.03, 3.68, 10.74], [7.52, 8.25, 5.21], [3.87, 9.46, 2.81], [1.21, 6.13, 10.08], [6.22, 3.02, 10.75], [1.98, 9.26, 9.03], [7.07, 4.78, 2.72], [4.42, 6.75, 0.2], [7.86, 6.18, 10.48]]}}, "density": {"method": "The volume that VASP's r²SCAN+rVV10 gave after the learned potential's quench.", "known_error": "It was 4% from the measured density (root mean square) in 45 oxide glasses and dense films.", "g_per_cm3": 5.33}, "thermal_conductivity": {"method": "Calculated by the harmonic theory of Allen and Feldman, in r²SCAN+rVV10 without spin, by our plane-wave PAW DFT code. That relaxed the cell's atoms again at its volume, to 0.003 eV/Å, and found its force constants by perturbation theory, at 500 eV and Γ. They were interpolated to 4×4×4 wavevectors, with the long-ranged forces of the Born charges. A mode's diffusivity sums its couplings to the others by the heat flux, and we gave that sum's delta function a Gaussian's standard deviation of 1.1 meV, which is four spacings of the lower half of the modes. The modes have Bose–Einstein statistics, and the structure is frozen at every temperature. Anharmonicity, the long free paths of sound waves, any electrons' heat and a film's interfaces are left out.", "known_error": "It usually reads low, and it failed its check on films. For about 55 bulk oxide glasses at room temperature, it gave a median 0.8 of the measured value, and 0.65 to 1.1 for eight in ten. About a quarter of those were measured as diffusivities, which we multiplied by our own heat capacities. For 19 oxide and nitride films the median was 0.8 too, but that range was 0.5 to 1.6, and it predicted the changes between one laboratory's films no better than assuming none. In–Zn and In–Ga–Zn oxides read 0.45 to 0.75, and no oxide of Hf or Zr could be checked. Other temperatures are nearly unchecked, and the cold values can be much lower still, as Si₃N₄'s was at 100 K.", "at_300_k_w_per_m_k": 0.961, "along_x_y_and_z_at_300_k_w_per_m_k": [1.05, 0.898, 0.94], "by_temperature_w_per_m_k": {"100 K": 0.46, "150 K": 0.654, "200 K": 0.793, "250 K": 0.891, "300 K": 0.961, "400 K": 1.05, "500 K": 1.1, "600 K": 1.13}}, "dielectric_response": {"method": "Perturbation theory in r²SCAN+rVV10 by our DFT code, on a shifted 2×2×2 mesh, with the ions' part from the harmonic modes at Γ. One soft mode can dominate that part in a cell.", "known_error": "These weren't themselves checked against measurements. In 356 oxide cells both constants were a median 2% above those of a method in VASP, whose static constant erred by about 25% against measured oxides. That one was 1.6 to 1.8 times too high for five of nine films with much La or Zr, and only 0.4 to 0.6 of the four highest measured constants, those of Nb₂O₅, SrTa₂O₆, LaLuO₃ and a bismuth borate.", "electronic_dielectric_constant": 4.67, "static_dielectric_constant": 23.7, "mean_born_charges_e": {"Hf": 5.15, "O": -2.55, "Ti": 4.8, "Y": 4.14, "Zr": 5.21}}, "notes_on_the_results": {"remarks": ["1 of the 6 melts showed Bragg peaks at first, and ended amorphous only when cooled again, faster."]}, "run_times": ["r²SCAN+rVV10 relaxation, perturbation theory with a field and Allen–Feldman sums in our DFT code (103 atoms): 636 s on 16 vCPUs (AMD EPYC)."]}